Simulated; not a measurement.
{"formula": "Sr2Zn5Al3", "space_group": "P-4m2", "property": "plasma frequency and Fermi velocity", "method": {"name": "r²SCAN", "program": "The DFT code and BoltzTraP2 26.3.1", "known_error": "In our tests on 28 metals, its plasma frequencies missed the measured ones by 13% in the median and were mostly too high, most of all in the magnets Fe and FeSn, at 1.7 and 2.6 times the measured."}, "notes": ["BoltzTraP2 interpolated the bands from 252 irreducible k-points. The sums over the Fermi surface are at 300 K, without spin–orbit coupling. The plasma frequency is Drude's, unscreened. All electrons are taken to have one mean free path λ, which isn't calculated. Correlations that make electrons heavier are left out."], "values": {"plasma_frequency_eV": 5.06, "rms_fermi_velocity_1e5_m_per_s": 6.95, "resistivity_times_mean_free_path_1e-16_ohm_m2": 14.1, "lowest_plasma_frequency_eV": 4.33, "highest_plasma_frequency_eV": 5.39, "resistivity_times_mean_free_path_along_best_axis_1e-16_ohm_m2": 12.2, "resistivity_times_mean_free_path_along_worst_axis_1e-16_ohm_m2": 20.2}, "structure": {"cell": {"a": 4.395, "c": 10.728}, "sites": [["Sr", "2g", 0, 0.5, 0.2428], ["Zn", "1a", 0, 0, 0], ["Zn", "1b", 0.5, 0.5, 0], ["Zn", "1c", 0.5, 0.5, 0.5], ["Zn", "2g", 0, 0.5, 0.8787], ["Al", "1d", 0, 0, 0.5], ["Al", "2g", 0, 0.5, 0.6387]], "relaxed_in": "r²SCAN", "starting_structure": "a calculated one from the Alexandria database"}, "ground_state": {"method": "r²SCAN", "program": "dft", "energy_above_hull_meV_per_atom": 61, "magnetic_order": "none"}, "notes_on_the_results": {"notes": ["The plasma frequency is 5.39 eV in the ab plane and 4.33 along c, with a root mean square of 5.06. On their own k-mesh, these sums have 0.42 states per eV and atom at the Fermi level.", "The resistivity times λ is 12.2 × 10⁻¹⁶ Ω m² in the ab plane and 20.2 along c, with a harmonic mean of 14.1."]}, "run_times": {"this_property": ["r²SCAN single point with band energies (10 atoms, 256 k-points, bands at 50 k-points): 24 s on 4 vCPUs (AMD EPYC).", "r²SCAN single point with band energies, 4 runs (10 atoms, 256 k-points): from 10 s (bands at 105 k-points) to 21 s (bands at 320 k-points) on 16 vCPUs (AMD EPYC), summing to 56 s.", "BoltzTraP2, band interpolation and Boltzmann transport, 3 runs (10 atoms, 6 bands): from 7 s (50 irreducible k-points) to 9 s (105 irreducible k-points) on 4 vCPUs (AMD EPYC), summing to 23 s.", "Together these used 18 vCPU-minutes."]}}